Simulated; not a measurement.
{"material": "amorphous SiO₂/largely crystalline HfO₂ with an oxide layer of 50% Ca and 50% Na", "family": "dipole layers between amorphous silica and largely crystalline hafnia", "design": {"dopant": "Na", "codopant": "Ca", "share": 50}, "added_cations_1e14_per_cm2": {"Ca": 3.63, "Na": 3.63}, "method": "Learned potentials made this structure. NEP89 quenched the two films, and PET-MAD relaxed them, and then, with every mass set to 25 u, melted the middle of the stack at 5000 K, held it at 3200 K for 4.5 ps, cooled it to 1400 K in 9 ps and then to 100 K, and relaxed it. r²SCAN at 500 eV (PAW, Γ point, dipole correction) then relaxed it for up to 12 steps, towards 0.12 eV/Å. Atoms tagged 0 stayed where the potentials put them, and those tagged 2 moved as one body. The undoped stacks' and crystalline oxides' values were calculated beforehand in the DFT code, with the same PAW files. A threshold shift is the vacuum step of a blank, which is the same stack with a layer of HfO₂, less this stack's.", "check_against_measurements": "This method missed its check: for six elements, differences between mean shifts were 0.32 V off, where 0.25 was allowed and predicting no change gives 0.44. That supports a large change's direction, and not its size. The other quantities are unchecked. No measured shift was compared for Ca. No measured shift was compared for Na.", "limits": "There is no silicon channel, gate metal or fixed charge, and the layer was put at the interface by hand. The potentials have no explicit long-range electrostatics. PET-MAD's energies favour large dipoles more than r²SCAN's do, so it probably exaggerates differences between layers. The slab's free faces can set its gap. The melt's height is fixed by an assumed volume for each oxide, which the added thickness mostly repeats.", "note": "This is one small glass. Its step scatters from glass to glass by 0.6 to 1.2 V, depending on the layer, so only the mean of many is a prediction. A state's shares are as the DFT code divides it among the atoms, and another division would give other shares.", "zero_of_the_shifts": "The blank only adds HfO₂ to HfO₂, which should shift nothing, yet its vacuum step lies 0.26 ± 0.05 V from that of the stack with no layer, for an unknown cause. So the zero of these shifts is unsure by about that much, and those from the blank were mostly more negative than the measured ones.", "threshold_shift_of_all_cells_V": {"mean": -1.185, "standard_error": 0.087, "cells": 128, "mean_from_the_stack_with_no_layer": -0.92}, "r2SCAN": {"vacuum_step_hafnia_less_silica_eV": 0.261, "slab_gap_eV": 3.878, "highest_filled_state_shares": {"O": 0.94, "Si": 0.0, "Hf": 0.05, "Ca": 0.0, "Na": 0.0}, "lowest_empty_state_shares": {"O": 0.69, "Si": 0.25, "Hf": 0.0, "Ca": 0.02, "Na": 0.05}, "threshold_shift_V": -1.035, "largest_force_left_eV_per_angstrom": 0.073, "dopants": {"Ca": {"effective_coordination_number": 4.71, "oxygen_bond_angstrom": 2.319, "share_of_its_oxygens_on_Si": 0.41, "share_of_its_oxygens_on_Hf": 0.65}, "Na": {"effective_coordination_number": 3.9, "oxygen_bond_angstrom": 2.364, "share_of_its_oxygens_on_Si": 0.67, "share_of_its_oxygens_on_Hf": 0.53}}, "Si_O_Si_bridges": 43, "oxygens_on_one_Si": 10, "O_O_bonds": 0}, "structure_from_the_learned_potentials": {"cell_angstrom": [10.5, 10.5, 28.0], "elements": "O O O O O O Si O O O O Si O Si O O O O O O Si Si O O O Si O O Si Si O O Si O O O Si Si O O O Si O Si O Si O O O O O Si Si Si O O Si Si O Si O Si O Si O O O Si O O O Si O O O Hf O O O Hf Hf Hf O O O Hf Hf O O O O O O O O O O O Hf O O Hf O Hf O Hf O O Hf Hf O O Hf O O Hf Hf Hf O O O O O Hf Hf Hf O O O O O O Hf O O O Hf Hf O O Hf Hf O O O Ca O Na O Ca Na O O Ca Na O Na Ca", "tags": "10001101011011010100010001101011110100110100101110011000110110110010001012112222121121221212222111111221211221212112211222212111121221121112221211111111111111", "positions_angstrom": [[0.05, 4.899, 12.705], [0.661, 9.747, 8.1], [6.392, 0.08, 5.836], [7.056, 6.276, 7.725], [9.164, 1.212, 11.754], [6.566, 4.514, 9.618], [3.548, 4.322, 8.347], [0.866, 2.709, 11.411], [1.014, 5.761, 5.478], [3.159, 7.68, 14.69], [9.206, 3.22, 14.425], [2.032, 4.522, 5.776], [3.82, 7.036, 11.557], [6.591, 9.338, 9.889], [0.21, 8.219, 5.982], [8.588, 2.095, 9.388], [8.786, 9.761, 6.825], [3.687, 5.361, 9.563], [6.623, 9.384, 8.25], [3.448, 2.837, 8.995], [7.683, 5.137, 8.656], [3.739, 8.614, 11.067], [4.848, 4.446, 7.378], [6.923, 8.059, 5.9], [3.56, 4.6, 5.125], [10.312, 6.185, 9.495], [5.17, 4.742, 11.773], [0.083, 6.417, 7.889], [1.684, 9.961, 9.365], [8.781, 2.547, 7.85], [7.557, 8.227, 10.63], [2.595, 4.725, 11.919], [2.043, 7.938, 15.795], [3.689, 9.621, 12.279], [0.452, 0.403, 5.722], [2.311, 8.662, 10.159], [10.4, 6.648, 6.279], [6.131, 1.59, 6.403], [0.79, 5.058, 10.118], [8.899, 7.661, 12.981], [1.228, 3.154, 5.328], [1.04, 4.31, 11.568], [7.602, 1.926, 6.962], [0.953, 1.858, 6.289], [10.019, 7.312, 10.69], [5.069, 4.354, 5.771], [8.796, 5.675, 9.63], [5.069, 8.913, 10.184], [7.174, 2.933, 11.524], [2.431, 1.623, 6.898], [10.278, 2.245, 7.343], [0.321, 1.2, 11.694], [7.925, 1.646, 10.794], [3.51, 1.493, 8.09], [5.62, 2.829, 5.451], [5.017, 1.381, 7.556], [10.473, 4.192, 14.264], [6.692, 4.493, 11.244], [8.871, 6.285, 5.792], [3.838, 5.472, 11.166], [0.801, 0.299, 10.426], [7.275, 6.494, 6.134], [7.599, 5.752, 11.78], [8.48, 7.162, 11.499], [2.263, 4.556, 7.389], [8.531, 4.134, 7.718], [6.956, 0.336, 10.546], [10.399, 9.663, 6.655], [6.222, 5.468, 5.379], [3.064, 0.186, 8.9], [0.645, 8.208, 14.983], [7.186, 9.444, 6.715], [7.603, 6.163, 15.415], [3.98, 10.242, 22.863], [4.291, 4.783, 15.606], [9.288, 8.193, 18.828], [9.216, 2.595, 20.861], [7.476, 7.802, 22.817], [7.482, 10.244, 22.866], [5.727, 3.843, 22.445], [5.637, 2.584, 18.782], [7.479, 1.184, 21.34], [7.251, 0.934, 14.87], [5.634, 6.742, 17.279], [3.978, 2.549, 22.813], [9.183, 7.389, 15.048], [3.982, 6.429, 21.34], [9.229, 0.065, 21.052], [1.982, 6.848, 17.037], [3.977, 4.992, 22.871], [3.985, 3.844, 18.896], [2.222, 2.589, 20.86], [0.482, 4.988, 22.875], [9.224, 7.843, 20.86], [5.731, 0.066, 21.048], [8.906, 4.242, 17.491], [6.187, 4.198, 17.608], [3.906, 9.254, 18.812], [2.163, 2.753, 18.728], [3.875, 6.708, 19.147], [0.486, 1.409, 19.242], [5.732, 9.094, 22.438], [5.725, 2.592, 20.857], [4.097, 5.274, 17.496], [7.477, 4.993, 22.875], [9.356, 2.425, 18.66], [5.742, 1.453, 17.141], [0.472, 2.546, 22.816], [9.226, 3.843, 22.45], [5.662, 8.208, 18.641], [5.731, 5.313, 21.056], [7.6, 9.257, 18.48], [7.479, 6.432, 21.345], [4.004, 1.349, 19.181], [1.375, 3.438, 14.358], [2.233, 9.091, 22.438], [0.483, 6.426, 21.343], [7.305, 10.472, 16.638], [3.957, 0.703, 15.171], [2.238, 7.838, 20.853], [7.472, 2.55, 22.818], [3.986, 7.799, 22.811], [9.231, 5.316, 21.063], [2.19, 8.152, 18.748], [3.979, 1.18, 21.338], [0.368, 5.328, 17.539], [0.506, 6.589, 19.196], [7.514, 6.719, 19.188], [0.468, 9.154, 18.742], [0.488, 7.797, 22.81], [7.485, 1.774, 19.266], [2.231, 5.311, 21.053], [9.23, 9.095, 22.443], [2.423, 1.612, 17.149], [9.364, 6.952, 17.204], [0.48, 10.238, 22.869], [7.501, 5.751, 17.383], [3.932, 0.221, 17.166], [0.391, 3.843, 18.891], [2.227, 0.063, 21.049], [0.478, 1.178, 21.343], [2.228, 3.842, 22.446], [2.159, 4.338, 17.254], [5.732, 7.841, 20.853], [5.576, 9.368, 16.879], [9.513, 0.954, 14.642], [10.45, 5.483, 15.31], [2.641, 5.531, 14.164], [8.853, 1.386, 16.975], [2.558, 10.004, 14.087], [5.551, 0.274, 13.574], [0.722, 0.461, 13.058], [8.507, 9.149, 15.637], [3.129, 2.841, 15.419], [0.536, 8.538, 12.322], [2.428, 9.264, 16.688], [5.352, 6.927, 15.0], [7.367, 3.035, 15.71]]}, "structure_after_r2SCAN": {"cell_angstrom": [10.5, 10.5, 28.0], "elements": "O O O O O O Si O O O O Si O Si O O O O O O Si Si O O O Si O O Si Si O O Si O O O Si Si O O O Si O Si O Si O O O O O Si Si Si O O Si Si O Si O Si O Si O O O Si O O O Si O O O Hf O O O Hf Hf Hf O O O Hf Hf O O O O O O O O O O O Hf O O Hf O Hf O Hf O O Hf Hf O O Hf O O Hf Hf Hf O O O O O Hf Hf Hf O O O O O O Hf O O O Hf Hf O O Hf Hf O O O Ca O Na O Ca Na O O Ca Na O Na Ca", "tags": "10001101011011010100010001101011110100110100101110011000110110110010001012112222121121221212222111111221211221212112211222212111121221121112221211111111111111", "positions_angstrom": [[-0.088, 4.983, 12.509], [0.661, 9.747, 8.1], [6.392, 0.08, 5.836], [7.056, 6.276, 7.725], [9.131, 1.219, 11.706], [6.554, 4.5, 9.584], [3.548, 4.322, 8.347], [0.821, 2.732, 11.299], [1.014, 5.761, 5.478], [2.956, 7.822, 14.464], [9.027, 3.354, 14.221], [2.032, 4.522, 5.776], [3.807, 7.046, 11.55], [6.565, 9.322, 9.873], [0.21, 8.219, 5.982], [8.56, 2.081, 9.371], [8.786, 9.761, 6.825], [3.678, 5.383, 9.541], [6.623, 9.384, 8.25], [3.448, 2.837, 8.995], [7.683, 5.137, 8.656], [3.721, 8.612, 11.028], [4.848, 4.446, 7.378], [6.923, 8.059, 5.9], [3.56, 4.6, 5.125], [10.319, 6.185, 9.482], [5.128, 4.72, 11.725], [0.083, 6.417, 7.889], [1.684, 9.955, 9.362], [8.781, 2.547, 7.85], [7.547, 8.191, 10.512], [2.544, 4.749, 11.882], [1.862, 8.122, 15.581], [3.677, 9.691, 12.169], [0.452, 0.403, 5.722], [2.302, 8.637, 10.112], [10.4, 6.648, 6.279], [6.131, 1.59, 6.403], [0.806, 5.044, 10.032], [8.817, 7.731, 12.844], [1.228, 3.154, 5.328], [0.996, 4.326, 11.506], [7.602, 1.926, 6.962], [0.953, 1.858, 6.289], [10.027, 7.333, 10.632], [5.069, 4.354, 5.771], [8.792, 5.681, 9.634], [5.051, 8.864, 10.132], [7.12, 2.919, 11.484], [2.431, 1.623, 6.898], [10.278, 2.245, 7.343], [0.285, 1.236, 11.64], [7.878, 1.635, 10.77], [3.51, 1.493, 8.09], [5.62, 2.829, 5.451], [5.017, 1.381, 7.556], [10.29, 4.322, 14.084], [6.653, 4.484, 11.211], [8.871, 6.285, 5.792], [3.801, 5.483, 11.153], [0.794, 0.292, 10.413], [7.275, 6.494, 6.134], [7.547, 5.751, 11.733], [8.458, 7.14, 11.396], [2.263, 4.556, 7.389], [8.531, 4.134, 7.718], [6.914, 0.32, 10.532], [10.399, 9.663, 6.655], [6.222, 5.468, 5.379], [3.064, 0.186, 8.9], [0.456, 8.366, 14.792], [7.186, 9.444, 6.715], [7.419, 6.33, 15.197], [3.79, 10.467, 22.626], [4.121, 4.979, 15.39], [9.112, 8.395, 18.602], [9.026, 2.82, 20.625], [7.286, 8.026, 22.581], [7.292, 10.469, 22.629], [5.537, 4.068, 22.209], [5.454, 2.792, 18.559], [7.288, 1.409, 21.104], [7.098, 1.104, 14.655], [5.452, 6.947, 17.036], [3.787, 2.774, 22.576], [9.003, 7.562, 14.899], [3.792, 6.654, 21.103], [9.039, 0.29, 20.815], [1.786, 7.052, 16.825], [3.786, 5.217, 22.634], [3.799, 4.043, 18.674], [2.032, 2.814, 20.624], [0.292, 5.214, 22.639], [9.034, 8.068, 20.623], [5.541, 0.291, 20.812], [8.714, 4.43, 17.279], [5.996, 4.403, 17.399], [3.717, 9.459, 18.588], [1.972, 2.959, 18.494], [3.69, 6.913, 18.901], [0.3, 1.624, 18.997], [5.541, 9.319, 22.201], [5.535, 2.817, 20.621], [3.927, 5.469, 17.284], [7.287, 5.218, 22.638], [9.167, 2.638, 18.441], [5.576, 1.662, 16.914], [0.282, 2.772, 22.579], [9.036, 4.068, 22.213], [5.474, 8.401, 18.412], [5.54, 5.538, 20.819], [7.416, 9.454, 18.257], [7.289, 6.657, 21.109], [3.832, 1.55, 18.94], [1.192, 3.562, 14.147], [2.042, 9.316, 22.202], [0.293, 6.651, 21.106], [7.112, 10.668, 16.435], [3.849, 0.937, 14.967], [2.048, 8.063, 20.617], [7.281, 2.775, 22.582], [3.796, 8.024, 22.574], [9.04, 5.541, 20.826], [2.004, 8.362, 18.53], [3.788, 1.405, 21.101], [0.182, 5.517, 17.331], [0.312, 6.809, 18.968], [7.316, 6.927, 18.956], [0.285, 9.359, 18.457], [0.297, 8.022, 22.573], [7.295, 1.977, 19.029], [2.04, 5.536, 20.816], [9.04, 9.32, 22.206], [2.248, 1.808, 16.921], [9.171, 7.125, 16.992], [0.29, 10.463, 22.632], [7.305, 5.941, 17.167], [3.772, 0.438, 16.972], [0.209, 4.057, 18.678], [2.037, 0.288, 20.813], [0.288, 1.404, 21.106], [2.038, 4.067, 22.209], [1.979, 4.542, 17.03], [5.541, 8.066, 20.617], [5.393, 9.568, 16.664], [9.367, 1.07, 14.52], [10.288, 5.624, 15.105], [2.372, 5.697, 14.085], [8.669, 1.578, 16.765], [2.511, 10.155, 13.952], [5.419, 0.493, 13.355], [0.668, 0.554, 13.023], [8.33, 9.332, 15.44], [2.976, 3.027, 15.212], [0.452, 8.595, 12.33], [2.291, 9.468, 16.411], [5.162, 7.042, 14.744], [7.197, 3.208, 15.506]]}, "run_times": ["melt and quench of 2 cells with the learned potential PET-MAD, 64 runs (158 atoms): 2,185 to 5,118 s each on 4 vCPUs (AMD EPYC, Intel Xeon).", "r²SCAN relaxation, 128 runs (158 atoms): 114 to 1,376 s each on 16 vCPUs (AMD EPYC, Intel Xeon).", "HSE06 single point, 4 runs (158 atoms): 381 to 628 s each on 16 vCPUs (AMD EPYC)."]}